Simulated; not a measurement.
{"formula": "Zr4PN3", "space_group": "P6_3/mmc", "property": "plasma frequency and Fermi velocity", "method": {"name": "r²SCAN", "program": "The DFT code and BoltzTraP2 26.3.1", "known_error": "In our tests on 28 metals, its plasma frequencies missed the measured ones by 13% in the median and were mostly too high, most of all in the magnets Fe and FeSn, at 1.7 and 2.6 times the measured."}, "notes": ["BoltzTraP2 interpolated the bands from 588 irreducible k-points. The sums over the Fermi surface are at 300 K, without spin–orbit coupling. The plasma frequency is Drude's, unscreened. All electrons are taken to have one mean free path λ, which isn't calculated. Correlations that make electrons heavier are left out."], "values": {"plasma_frequency_eV": 2.84, "rms_fermi_velocity_1e5_m_per_s": 4.76, "resistivity_times_mean_free_path_1e-16_ohm_m2": 31.0, "lowest_plasma_frequency_eV": 2.8, "highest_plasma_frequency_eV": 2.86, "resistivity_times_mean_free_path_along_best_axis_1e-16_ohm_m2": 29.7, "resistivity_times_mean_free_path_along_worst_axis_1e-16_ohm_m2": 33.9}, "structure": {"cell": {"a": 3.322, "c": 22.679}, "sites": [["Zr", "4e", 0, 0, 0.1707], ["Zr", "4f", "1/3", "2/3", 0.0595], ["P", "2c", "1/3", "2/3", 0.25], ["N", "2a", 0, 0, 0], ["N", "4f", "1/3", "2/3", 0.6131]], "relaxed_in": "r²SCAN", "starting_structure": "a calculated one from the Open Quantum Materials Database"}, "ground_state": {"method": "r²SCAN", "program": "dft", "energy_above_hull_meV_per_atom": 85, "magnetic_order": "none"}, "notes_on_the_results": {"notes": ["The plasma frequency is 2.86 eV in the ab plane and 2.80 along c, with a root mean square of 2.84. On their own k-mesh, these sums have 0.18 states per eV and atom at the Fermi level.", "The resistivity times λ is 29.7 × 10⁻¹⁶ Ω m² in the ab plane and 33.9 along c, with a harmonic mean of 31.0."]}, "run_times": {"this_property": ["r²SCAN single point with band energies, 7 runs (16 atoms, 288 k-points): from 14 s (bands at 88 k-points) to 33 s (bands at 588 k-points) on 16 vCPUs, summing to 2.5 min.", "BoltzTraP2, band interpolation and Boltzmann transport, 4 runs (16 atoms, 9 bands): from 4 s (48 irreducible k-points) to 7 s (588 irreducible k-points) on 4 vCPUs (AMD EPYC), summing to 20 s.", "Together these used 41 vCPU-minutes."]}}